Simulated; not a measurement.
{"formula": "BiSb11", "space_group": "Cm", "property": "Mössbauer parameters", "of": {"nucleus": "121Sb"}, "method": {"name": "r²SCAN+rVV10", "program": "dft", "known_error": "In our tests its isomer shifts missed 16 measured ones by 0.5 mm/s on average, and its quadrupole couplings missed 83 measured ones of various elements, three of them Sb's, by 10% in the median."}, "notes": ["The parameters are for atoms at rest. Velocities are for the γ ray of 37.13 keV. The coupling is eQVzz, for the ground level's tabulated quadrupole moment Q of −543 mb (Stone, IAEA, INDC(NDS)-0833, 2021). A site's number counts its element's sites in the structure's order.", "The isomer shift is against InSb, from the density at the nucleus by a straight line that is fitted to the measured shifts of 16 sites. In our tests that line put InSb itself at +0.47 mm/s, and not at zero. How well it ranks similar crystals hasn't been tested.", "Spin–orbit coupling is left out, which can move the gradients at and beside Bi and Sb. In our tests it moved some heavy elements' by next to nothing, and Bi's in Bi₂Se₃ by over half."], "structure": {"cell": {"a": 7.526, "b": 13.021, "c": 8.026, "beta": 108.23}, "sites": [["Bi", "2a", 0, 0, 0], ["Sb", "2a", 0.2347, 0, 0.6994], ["Sb", "2a", 0.5009, 0, 0.5009], ["Sb", "2a", 0.7282, 0, 0.2048], ["Sb", "4b", 0.0011, 0.3333, 0.0056], ["Sb", "4b", 0.2316, 0.3326, 0.6983], ["Sb", "4b", 0.238, 0.1699, 0.2054], ["Sb", "4b", 0.4994, 0.3343, 0.5012]], "relaxed_in": "r²SCAN+rVV10", "starting_structure": "a guess, made by putting other elements into another crystal's structure, and relaxing or resizing it with learned potentials"}, "values": {"sites": {"Sb1": {"isomer_shift_mm_per_s": -2.54, "quadrupole_coupling_mm_per_s": 2.75, "Vzz_1e21_V_per_m2": -6.27, "asymmetry": 0.14, "Vzz_axis": "at 51° to its shortest bond (to Sb)"}, "Sb2": {"isomer_shift_mm_per_s": -2.77, "quadrupole_coupling_mm_per_s": 2.69, "Vzz_1e21_V_per_m2": -6.14, "asymmetry": 0.32, "Vzz_axis": "at 55° to its shortest bond (to Sb)"}, "Sb3": {"isomer_shift_mm_per_s": -2.43, "quadrupole_coupling_mm_per_s": 2.56, "Vzz_1e21_V_per_m2": -5.85, "asymmetry": 0.52, "Vzz_axis": "along c"}, "Sb4": {"isomer_shift_mm_per_s": -2.66, "quadrupole_coupling_mm_per_s": 2.62, "Vzz_1e21_V_per_m2": -5.99, "asymmetry": 0.02, "Vzz_axis": "at 58° to its shortest bond (to Sb)"}, "Sb5": {"isomer_shift_mm_per_s": -2.54, "quadrupole_coupling_mm_per_s": 3.04, "Vzz_1e21_V_per_m2": -6.93, "asymmetry": 0.14, "Vzz_axis": "at 52° to its shortest bond (to Sb)"}, "Sb6": {"isomer_shift_mm_per_s": -2.49, "quadrupole_coupling_mm_per_s": 2.61, "Vzz_1e21_V_per_m2": -5.95, "asymmetry": 0.55, "Vzz_axis": "at 69° to its shortest bond (to Sb)"}, "Sb7": {"isomer_shift_mm_per_s": -2.77, "quadrupole_coupling_mm_per_s": 2.63, "Vzz_1e21_V_per_m2": -6.0, "asymmetry": 0.19, "Vzz_axis": "at 54° to its shortest bond (to Sb)"}}, "mean_isomer_shift_mm_per_s": -2.61}, "ground_state": {"method": "r²SCAN+rVV10", "program": "dft", "energy_above_hull_meV_per_atom": 5, "magnetic_order": "none"}, "notes_on_the_results": {"notes": ["By Löwdin's projections, Sb1's valence shell holds 1.78 s and 3.21 p electrons, of which the p orbital along the axis of Vzz holds 1.13 electrons, and the two across it 1.04 each on average; Sb2's valence shell holds 1.79 s and 3.16 p electrons, of which the p orbital along the axis of Vzz holds 1.11 electrons, and the two across it 1.02 each on average; Sb5's valence shell holds 1.78 s and 3.20 p electrons, of which the p orbital along the axis of Vzz holds 1.13 electrons, and the two across it 1.04 each on average. These counts move charge from anions to cations, so they compare only between sites with like neighbours, and to about 0.03 electron. In our tests an imbalance of under 0.2 electron followed the gradient poorly. In a few test crystals an s electron was worth about −19 mm/s of shift, and a p electron +1."]}, "run_times": {"this_property": ["r²SCAN+rVV10 single point with electric field gradients, 2 runs (12 atoms): 28 s (294 k-points) and 45 s (567 k-points) on 16 vCPUs (AMD EPYC).", "r²SCAN+rVV10 single point (12 atoms, 294 k-points): 48 s on 16 vCPUs (AMD EPYC).", "Together these used 32 vCPU-minutes."]}}